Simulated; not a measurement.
{"material": "amorphous Si₂₂Zr₁₈Zn₆Te₅₄ oxide", "nominal_atomic_percent": {"O": 65.99, "Si": 7.48, "Te": 18.37, "Zn": 2.04, "Zr": 6.12}, "how_its_cells_were_made": "The learned potential PET-MAD-S 1.6 cooled 6 melts of about 98 atoms (starting temperature 3100 to 4000 K) at 67 to 88 K/ps, with its pressure corrected to DFT's, to 45% of their starting temperature, and then to 300 K in a few ps. VASP, in r²SCAN+rVV10 without spin, then relaxed each glass's atoms and volume at 0 K. Springs kept the hot anions from pairing. So fast a quench leaves more disorder than a real glass has, and the composition may really crystallise or unmix.", "cells": 6, "density": {"method": "The volume that VASP's r²SCAN+rVV10 gave after the learned potential's quench.", "known_error": "It was 4% from the measured density (root mean square) in 45 oxide glasses and dense films.", "g_per_cm3": 4.72}, "thermal_conductivity": {"method": "Calculated by the harmonic theory of Allen and Feldman, in r²SCAN+rVV10 without spin, by our plane-wave PAW DFT code. That relaxed each cell's atoms again at its volume, to 0.003 eV/Å, and found its force constants by perturbation theory, at 500 eV and Γ. They were interpolated to 4×4×4 wavevectors, with the long-ranged forces of the Born charges. A mode's diffusivity sums its couplings to the others by the heat flux, and we gave that sum's delta function a Gaussian's standard deviation of 1 to 1.1 meV, which is four spacings of the lower half of the modes. The modes have Bose–Einstein statistics, and the structure is frozen at every temperature. Anharmonicity, the long free paths of sound waves, any electrons' heat and a film's interfaces are left out.", "known_error": "It usually reads low, and it failed its check on films. For about 55 bulk oxide glasses at room temperature, it gave a median 0.8 of the measured value, and 0.65 to 1.1 for eight in ten. About a quarter of those were measured as diffusivities, which we multiplied by our own heat capacities. For 19 oxide and nitride films the median was 0.8 too, but that range was 0.5 to 1.6, and it predicted the changes between one laboratory's films no better than assuming none. In–Zn and In–Ga–Zn oxides read 0.45 to 0.75, and no oxide of Hf or Zr could be checked. Other temperatures are nearly unchecked, and the cold values can be much lower still, as Si₃N₄'s was at 100 K.", "numerical_tests": "In tests on three to fourteen oxide cells each, other k-points, a higher cutoff or HSE06 moved the value at 300 K by under 2%. Twice the atoms moved Al₂O₃'s by 2%, and SiO₂'s by −1 ± 8%. VASP's force constants, with our own sum, agreed within 3% in two cells.", "cautions": ["Some of these results are doubtful; see the notes after them."], "at_300_k_w_per_m_k": 0.528, "its_standard_error_over_the_cells": 0.02, "by_cell_at_300_k_w_per_m_k": {"1": 0.55, "2": 0.496, "3": 0.469, "4": 0.572, "5": 0.538, "6": 0.542}, "thermal_diffusivity_at_300_k_mm2_per_s": 0.262, "by_temperature_w_per_m_k": {"100 K": 0.303, "150 K": 0.393, "200 K": 0.454, "250 K": 0.497, "300 K": 0.528, "400 K": 0.568, "500 K": 0.591, "600 K": 0.606}, "notes_on_the_results": {"cautions": ["In cells 4 and 6, some interpolated modes away from Γ are imaginary, and are left out."]}}, "minimum_thermal_conductivity": {"method": "Cahill and Pohl's formula, for comparison, with the speeds of sound from Voigt's averages of VASP's r²SCAN+rVV10 elastic constants. For those a learned potential proposed how the ions follow a strain.", "known_error": "For about 75 oxides and nitrides, the value at 300 K was a median 1.0 times the measured one, and 0.7 to 1.6 for eight in ten. Such cells' Young's moduli average about a fifth under the measured ones, so the speeds are probably a tenth low.", "longitudinal_and_transverse_speeds_km_per_s": [3.62, 2.07], "at_300_k_w_per_m_k": 0.67, "at_high_temperature_w_per_m_k": 0.71}, "thermodynamics": {"method": "Our harmonic sums over the same r²SCAN+rVV10 modes of our DFT code, at constant volume.", "known_error": "They weren't checked against measurements. They leave out anharmonicity, expansion, the glass transition and the configurational entropy.", "heat_capacity_j_per_g_k": {"100 K": 0.195, "150 K": 0.277, "200 K": 0.341, "250 K": 0.389, "300 K": 0.426, "400 K": 0.477, "500 K": 0.507, "600 K": 0.526}, "vibrational_entropy_at_300_k_j_per_k_and_mole_of_atoms": 21.1, "zero_point_energy_mev_per_atom": 72.1}, "vibrations": {"method": "Our sums over the same harmonic r²SCAN+rVV10 modes and Allen–Feldman diffusivities of our DFT code, with the cells pooled. A participation ratio is 1 where all atoms share a mode's energy equally.", "known_error": "They weren't checked against measurements. In four cells of various glasses, VASP's wavenumbers agreed within about 5 cm⁻¹ (root mean square). So small a cell describes the lowest band poorly, and overstates a localised mode's participation ratio.", "columns": ["per cent of the modes", "their mean diffusivity in mm²/s", "per cent of the conductivity at 300 K", "their mean participation ratio at Γ", "per cent of the infrared intensity at Γ, by the Born charges of every cell"], "by_wavenumber_per_cm": {"0 to 100": [12.8, 0.439, 29.0, 0.27, 1.3], "100 to 200": [17.8, 0.293, 25.9, 0.38, 4.8], "200 to 300": [16.4, 0.248, 18.7, 0.39, 10.6], "300 to 400": [12.5, 0.214, 11.1, 0.32, 12.7], "400 to 500": [10.1, 0.169, 6.1, 0.23, 11.5], "500 to 600": [7.9, 0.132, 3.1, 0.16, 10.2], "600 to 700": [6.5, 0.17, 2.7, 0.14, 14.3], "700 to 800": [5.9, 0.151, 1.8, 0.12, 9.2], "800 to 900": [4.1, 0.129, 0.8, 0.08, 10.2], "900 to 1000": [3.6, 0.134, 0.6, 0.07, 10.1], "1000 to 1100": [1.7, 0.102, 0.2, 0.05, 3.2], "1100 to 1200": [0.5, 0.04, 0.0, 0.02, 1.8], "1200 to 1300": [0.1, 0.013, 0.0, 0.02, 0.1]}}, "dielectric_response": {"method": "Perturbation theory in r²SCAN+rVV10 by our DFT code, on a shifted 2×2×2 mesh, with the ions' part from the harmonic modes at Γ. One soft mode can dominate that part in a cell, so these are medians over every cell.", "known_error": "These weren't themselves checked against measurements. In 356 oxide cells both constants were a median 2% above those of a method in VASP, whose static constant erred by about 25% against measured oxides. That one was 1.6 to 1.8 times too high for five of nine films with much La or Zr, and only 0.4 to 0.6 of the four highest measured constants, those of Nb₂O₅, SrTa₂O₆, LaLuO₃ and a bismuth borate.", "electronic_dielectric_constant": 3.75, "static_dielectric_constant": 14.2, "mean_born_charges_e": {"O": -2.05, "Si": 3.68, "Te": 3.97, "Zn": 2.2, "Zr": 5.05}}, "run_times": ["r²SCAN+rVV10 relaxation, perturbation theory with a field and Allen–Feldman sums in our DFT code, 6 runs (97 to 100 atoms): 459 to 832 s each on 16 vCPUs (AMD EPYC)."]}